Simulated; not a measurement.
{"formula": "CaY4Se5", "space_group": "I4/m", "property": "plasma frequency and Fermi velocity", "method": {"name": "r²SCAN", "program": "The DFT code and BoltzTraP2 26.3.1", "known_error": "In our tests on 28 metals, its plasma frequencies missed the measured ones by 13% in the median and were mostly too high, most of all in the magnets Fe and FeSn, at 1.7 and 2.6 times the measured."}, "notes": ["BoltzTraP2 interpolated the bands from 16248 irreducible k-points. The sums over the Fermi surface are at 300 K, without spin–orbit coupling. The plasma frequency is Drude's, unscreened. All electrons are taken to have one mean free path λ, which isn't calculated. Correlations that make electrons heavier are left out."], "structure": {"cell": {"a": 9.146, "c": 5.774}, "sites": [["Ca", "2a", 0, 0, 0], ["Y", "8h", 0.1998, 0.3984, 0], ["Se", "2b", 0, 0, 0.5], ["Se", "8h", 0.0989, 0.6996, 0]], "relaxed_in": "r²SCAN", "starting_structure": "a calculated one from the Alexandria database"}, "values": {"plasma_frequency_eV": 5.03, "rms_fermi_velocity_1e5_m_per_s": 7.37, "resistivity_times_mean_free_path_1e-16_ohm_m2": 15.2, "lowest_plasma_frequency_eV": 4.67, "highest_plasma_frequency_eV": 5.69, "resistivity_times_mean_free_path_along_best_axis_1e-16_ohm_m2": 12.5, "resistivity_times_mean_free_path_along_worst_axis_1e-16_ohm_m2": 17.0}, "ground_state": {"method": "r²SCAN", "program": "dft", "energy_above_hull_meV_per_atom": 12, "magnetic_order": "none"}, "notes_on_the_results": {"notes": ["The plasma frequency is 4.67 eV in the ab plane and 5.69 along c, with a root mean square of 5.03. On their own k-mesh, these sums have 0.43 states per eV and atom at the Fermi level.", "The resistivity times λ is 17.0 × 10⁻¹⁶ Ω m² in the ab plane and 12.5 along c, with a harmonic mean of 15.2.", "The remaining notes are on the crystal's structure and ground state.", "Another structure of this formula, one built by analogy with a form of SmY₄Se₅, in space group R-3m, lies 9 meV per atom below the crystal."]}, "run_times": {"this_property": ["r²SCAN single point with band energies (10 atoms, 180 k-points, bands at 50 k-points): 18 s on 4 vCPUs (AMD EPYC).", "r²SCAN single point with band energies, 23 runs (10 atoms, 180 k-points): from 13 s (bands at 125 k-points) to 71 s (bands at 2,031 k-points) on 16 vCPUs (AMD EPYC), summing to 15 min.", "BoltzTraP2, band interpolation and Boltzmann transport, 5 runs (10 atoms, 5 bands): from 5 s (50 irreducible k-points) to 33 s (2,547 irreducible k-points) on 4 vCPUs (AMD EPYC), summing to 62 s.", "BoltzTraP2, band interpolation and Boltzmann transport, 2 runs (10 atoms, 5 bands): 4.3 min (7,644 irreducible k-points) and 19 min (16,248 irreducible k-points) on 32 vCPUs.", "Together these used 17 vCPU-hours."]}}